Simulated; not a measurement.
{"formula": "NbS2Cl2", "space_group": "C2/m", "property": "relaxed structure and ground state", "method": {"name": "r²SCAN", "program": "VASP 6.6.1", "in_general": "The crystal is relaxed with density functional theory in VASP, a plane-wave PAW code, using r²SCAN, a meta-GGA functional, with spin. DFT starts from a learned potential's guess (PET-MAD or PET-OMat) where that lies near the starting structure, and from the starting structure too where the guess goes far. A few collinear magnetic orders are tried wherever a moment survives, and the relaxation keeps the starting symmetry unless such an order lowers it. All this is at 0 K, for perfectly ordered crystals, without zero-point energy, spin–orbit coupling, a Hubbard U or long-range dispersion forces. VASP gives the energies, forces and stresses, and our own optimiser moves the atoms and the cell, with the stress corrected for the finite cutoff."}, "structure": {"cell": {"a": 6.315, "b": 11.14, "c": 6.995, "beta": 110.68}, "sites": [["Nb", "4g", 0, 0.129, 0], ["S", "4i", 0.1477, 0, 0.3102], ["S", "4i", 0.3405, 0, 0.1352], ["Cl", "8j", 0.2236, 0.2074, 0.7801]], "relaxed_in": "r²SCAN", "starting_structure": "a measured one from the Crystallography Open Database", "before_relaxation": {"space_group": "C2/m", "cell": {"a": 6.278, "b": 11.091, "c": 6.693, "beta": 111.06}, "sites": [["Nb", "4g", 0, 0.1295, 0], ["S", "4i", 0.1468, 0, 0.3242], ["S", "4i", 0.3441, 0, 0.1477], ["Cl", "8j", 0.2214, 0.2077, 0.7653]]}}, "values": {"volume_Å3_per_atom": 23.02, "density_g_per_cm3": 3.29, "formation_energy_eV_per_atom": -1.238, "cohesive_energy_eV_per_atom": 4.2, "band_gap_eV": 1.73, "least_direct_gap_eV": 1.73, "magnetic_order": "none"}, "measured": ["Measured at an unlisted temperature: a = 6.278 Å, b = 11.091 Å, c = 6.693 Å and β = 111.06° (Rijnsdorp et al., Journal of Solid State Chemistry 30, 365, 1979; COD 1522781). The relaxed volume is 5.9% larger. In the measured cell, the relaxed fractional coordinates put every atom within 0.10 Å of its measured place."], "notes_on_the_results": {"notes": ["Relaxed NbS₂Cl₂: space group C2/m, 10 atoms in the primitive cell, 23.02 Å³ per atom, 3.29 g/cm³", "Neighbours: Nb has 4 S (2 at 2.48 and 2 at 2.49 Å), 4 Cl (2 at 2.58 and 2 at 2.62 Å) and 1 Nb at 2.87 Å. S1 has 1 S at 2.01 Å and 2 Nb at 2.49 Å. S2 has 1 S at 2.01 Å and 2 Nb at 2.48 Å. Cl has 2 Nb at 2.58 and 2.62 Å (106° apart).", "The strongest bonds, judged by their lengths, form layers, and the shortest contact between those is S–S at 3.75 Å.", "Formation energy: −1.238 eV per atom, from bcc Nb (space group Im-3m), orthorhombic S₈ (space group Fddd) and Cl₂ molecules.", "Magnetism: no moments survive from a start with parallel spins.", "Band gap (r²SCAN): 1.73 eV, direct, at the zone-boundary point k = (0, 1, 0.5). Here k is in the reciprocal axes of the conventional cell."]}, "run_times": {"this_calculation": ["VASP, r²SCAN single point (10 atoms, 3×3×3 k-mesh, spin-polarised, light settings): 87 s on 4 vCPUs (Intel Xeon).", "The learned potential PET-OMat, finite-difference Hessian to precondition DFT's relaxation, 2 runs (10 atoms): 8 to 12 s each on 4 vCPUs.", "VASP, r²SCAN relaxation, 2 runs (10 atoms): 2.1 min (3×3×3 k-mesh, 4 steps) and 3.1 min (100 k-points, 3 steps) on 16 vCPUs (Intel Xeon).", "VASP, r²SCAN single point with band energies (10 atoms, 45 k-points, bands at 137 k-points): 2.9 min on 16 vCPUs (Intel Xeon).", "Together these used 2.3 vCPU-hours."]}}